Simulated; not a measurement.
{"molecule": "CoF4", "what": "How cobalt tetrafluoride ionises, takes up an electron and breaks into ions, in the gas", "formula": "CoF4", "about": "Each species is calculated as one molecule in vacuum, in its lowest form found. Molecules are chosen to fill series, and some have never been made.", "series": ["The ions of MF4, in the gas", "The ions of CoFₙ, in the gas", "Ions by the loss of F from MF4, in the gas", "Ions by the loss of F from CoFₙ, in the gas"], "method": {"program": "PySCF 2.15.1, with density fitting. Our own code converges most of its orbitals, by direct minimisation, moves the atoms, and does some of its sums in a faster order.", "structures": "Relaxed in ωB97X-D3(BJ) and def2-TZVP (def2-SVP on C and H past 12 atoms), with core potentials beyond Kr, and with diffuse s and p functions for an anion. Differences of its forces gave the harmonic vibrations. Hirshfeld's charges and spins rest on spherical, spin-restricted Hartree–Fock atoms in their ground configurations, with fractional fillings.", "search": "A neutral's shapes, conformers and spins were searched with the learned potential OrbMol-v2, and then with DFT. Each ion was relaxed in its likely spins, first in def2-SVP, from the neutral's structure, from forms that the potential proposed and, with up to 8 atoms, from stretched and bent ones. It's the lowest form that any start reached, even if its bonds changed. Other isomers weren't searched for, and may lie lower.", "energies": "Differences of single points on those structures, with all electrons and scalar relativity (X2C), in x2c-TZVPPall with diffuse s, p and d functions (on H, x2c-TZVPall with a diffuse s). Each electronic state is the lowest found in ωB97X-D3(BJ), and the other methods start from it. Open shells are unrestricted, and so is a singlet where that was found to lower it. The main method is ωB97M-V, whose VV10 term is added after convergence, and B2GP-PLYP is a double hybrid. Each species has the spin that is lowest in ωB97M-V, unless all three other functionals put another lower. PBE0, and r²SCAN more so, tend to spread a hole or an extra electron too widely, which makes such ions too stable. An anion counts only if it holds its electron, in ωB97M-V and at its own structure, since the energy of one that doesn't depends on the basis.", "CCSD(T)": "On BHandHLYP's determinant of the same state, in x2c-QZVPPall with diffuse s to f functions (on H, x2c-TZVPPall with diffuse s and p). The empty orbitals are cut to the natural ones with fillings over about 10⁻⁴, and MP2 adds the rest. The valence is correlated, with the outer core of groups 1 to 12 and the filled d shell of groups 13 and 14. It isn't extrapolated to a complete basis.", "shared_terms": "Every method's value includes the same spin–orbit shift, from two-component X2C with Boettger's screening, in a split-valence basis, with 30% exact and 70% non-collinear Slater exchange, whose spin part is scaled where a transition metal's spin would otherwise change. In tests that scaling itself lowered a state by up to 0.14 eV (2% of an ionisation energy), and which states had it isn't recorded. The shift can also miss much of a degenerate level's lowering, which matters most in small radicals of heavy metals. Adiabatic values and thresholds are for 0 K, with the same unscaled zero-point energies. Vertical ones have none. An affinity is positive where the anion lies below the neutral.", "neutrals_whose_search_was_refined_in_PBE0-D3(BJ)_in_dft": ["CoF3"]}, "checks_against_measurements": ["On 24 measured vertical ionisation energies of transition metals' compounds (d⁰ and d¹⁰ halides and oxides, metallocenes and two carbonyls), ωB97M-V is off by a mean of 0.22 eV (2.3%), which passes the limit of 5% that was set beforehand, as do its trends. It had no case like this one, so this counts as unchecked.", "On 23 measured adiabatic ionisation energies of transition metals' compounds (small oxides, carbonyls, Cp compounds and three monofluorides), ωB97M-V is off by a mean of 0.22 eV (2.9%), which passes the limit of 5% that was set beforehand, as do its trends. It had no case like this one, so this counts as unchecked.", "On 36 measured adiabatic electron affinities of transition metals' compounds (mostly oxides and carbonyls, with only two halides), ωB97M-V is off by a mean of 0.20 eV (9.8%), which passes the limit of 12% that was set beforehand, as do its trends. It had no case like this one, so this counts as unchecked.", "On 14 measured vertical detachment energies (two thirds of them of metal halides' closed-shell anions), ωB97M-V is off by a mean of 0.13 eV (2.7%), but that is too few to judge. It gave no value for 1 more. Its mean signed error is -2.0%, and its largest is 0.22 eV. Its differences between related molecules are 17% off, and 5 of the 5 that are clearly not zero have the right sign. The other methods' mean errors are PBE0-D3(BJ) 11.1% on 14, r²SCAN-D4 15.0% on 14, B2GP-PLYP-D3(BJ) 5.4% on 14, CCSD(T) 1.2% on 14.", "On 16 measured thresholds of dissociative ionisation (of halomethanes, three hydrides and three carbonyls), ωB97M-V is off by a mean of 0.25 eV (2.1%), which passes the limit of 3% that was set beforehand, as do its trends. It had no case like this one, so this counts as unchecked.", "Vertical affinities and the other thresholds have no check of their own."], "check_of_the_search": "120 of these molecules, of up to 25 atoms, were drawn at random and calculated again from other starts, with twice the search. Of 63 main-group ones, 59 kept their ionisation energies and adiabatic affinity within 0.05 eV (about 0.5% of an ionisation energy), and in 1 a value changed by over 0.2 eV or only one search found the ion. Of 57 with a transition metal, 54 kept their ionisation energies and adiabatic affinity within 0.05 eV (about 0.5% of an ionisation energy), and in none a value changed by over 0.2 eV or only one search found the ion.", "check_in_a_second_code": "Psi4 1.11 repeated ωB97M-V's single points for 56 small molecules drawn at random, from its own first guess and with no search for the electronic state. Of 99 adiabatic ionisation energies and affinities, 88 agree within 0.02 eV (about 0.2% of an ionisation energy, or 1% of an affinity), and 9 differ by over 0.1 eV. In 8 of those Psi4's total energies are the higher, as they would be if it stopped in a higher state. The median difference is 0.3 meV. ", "doubts": ["Some of these results are doubtful; see the notes after them."], "ionisation": {"vertical_ionisation_energy": {"eV": {"ωB97M-V": 14.69, "PBE0-D3(BJ)": 14.4, "r²SCAN-D4": 14.12, "B2GP-PLYP-D3(BJ)": 15.1, "CCSD(T)": 14.87}, "agreement": "They agree on its sign, and span 0.98 eV (7% of ωB97M-V's).", "of_which_eV": {"spin–orbit": 0.0}}, "adiabatic_ionisation_energy": {"eV": {"ωB97M-V": 14.16, "PBE0-D3(BJ)": 14.1, "r²SCAN-D4": 14.09, "B2GP-PLYP-D3(BJ)": 15.19, "CCSD(T)": 14.31}, "agreement": "They agree on its sign, and span 1.10 eV (8% of ωB97M-V's).", "of_which_eV": {"zero-point": -0.04, "spin–orbit": 0.0}}, "the_ion's_relaxation_from_the_neutral's_structure_in_ωB97M-V_eV": -0.48, "the_orbital_that_is_emptied_in_ωB97M-V": {"percent_on": {"F 2p": 100}, "rms_radius_Å": 1.8, "without_that_electron_it_is_a": "septet"}}, "attachment": {"vertical_electron_affinity": {"eV": {"ωB97M-V": 5.27, "PBE0-D3(BJ)": 5.01, "r²SCAN-D4": 4.16, "B2GP-PLYP-D3(BJ)": 5.12, "CCSD(T)": 5.34}, "agreement": "They agree on its sign, and span 1.18 eV (22% of ωB97M-V's).", "of_which_eV": {"spin–orbit": 0.0}}, "adiabatic_electron_affinity": {"eV": {"ωB97M-V": 5.73, "PBE0-D3(BJ)": 5.42, "r²SCAN-D4": 4.62, "B2GP-PLYP-D3(BJ)": 5.53, "CCSD(T)": 5.65}, "agreement": "They agree on its sign, and span 1.11 eV (19% of ωB97M-V's).", "of_which_eV": {"zero-point": 0.05, "spin–orbit": 0.0}}, "anion's_vertical_detachment_energy": {"eV": {"ωB97M-V": 6.19, "PBE0-D3(BJ)": 5.87, "r²SCAN-D4": 4.93, "B2GP-PLYP-D3(BJ)": 5.97, "CCSD(T)": 6.22}, "agreement": "They agree on its sign, and span 1.29 eV (21% of ωB97M-V's).", "of_which_eV": {"spin–orbit": 0.0}}, "the_ion's_relaxation_from_the_neutral's_structure_in_ωB97M-V_eV": -0.41, "the_extra_electron's_orbital_in_the_relaxed_anion_in_ωB97M-V": {"percent_on": {"Co 3d": 75, "F 2p": 24}, "rms_radius_Å": 1.1, "without_that_electron_it_is_a": "sextet"}}, "breaking": {"a_threshold_is": "The least energy that an electron has to bring, for two parts at rest in their lowest forms. An ion can appear later than that, since no barrier or rate of breaking is calculated, and attachment happens only at the molecule's resonances, which aren't calculated either. A negative threshold means that the step gives out energy. To break a bond into neutrals or an ion pair, an electron usually has to excite the molecule first, which can take several eV more than the energy given. Only the breaks that are listed were calculated, and another, such as one within a ligand or the loss of H2 or HX, may need less.", "breaks": [{"parts": [{"species": "CoF3", "name": "cobalt trifluoride", "spins": {"CoF3": "quintet", "CoF3⁺": "sextet", "CoF3⁻": "quartet"}, "in_ωB97M-V_eV": {"adiabatic ionisation energy": 13.33, "adiabatic electron affinity": 3.86}}, {"species": "F", "name": "fluorine atom", "spins": {"F": "doublet", "F⁺": "triplet", "F⁻": "singlet"}, "in_ωB97M-V_eV": {"adiabatic ionisation energy": 17.43, "adiabatic electron affinity": 3.34}}], "thresholds": [{"bond dissociation energy at 0 K": "CoF4 → CoF3 + F", "eV": {"ωB97M-V": 1.51, "PBE0-D3(BJ)": 1.71, "r²SCAN-D4": 2.54, "B2GP-PLYP-D3(BJ)": 1.73, "CCSD(T)": 1.72}, "agreement": "They agree on its sign, and span 1.03 eV (68% of ωB97M-V's).", "of_which_eV": {"zero-point": -0.08, "spin–orbit": -0.01}}, {"dissociative ionisation": "e⁻ + CoF4 → CoF3⁺ + F + 2 e⁻", "eV": {"ωB97M-V": 14.84, "PBE0-D3(BJ)": 14.75, "r²SCAN-D4": 14.95, "B2GP-PLYP-D3(BJ)": 14.83, "CCSD(T)": 15.03}, "agreement": "They agree on its sign, and span 0.28 eV (2% of ωB97M-V's).", "of_which_eV": {"zero-point": -0.08, "spin–orbit": 0.0}, "dissociation_energy_of_CoF4⁺_into_these_in_ωB97M-V_eV": 0.68}, {"dissociative ionisation": "e⁻ + CoF4 → CoF3 + F⁺ + 2 e⁻", "eV": {"ωB97M-V": 18.94, "PBE0-D3(BJ)": 19.14, "r²SCAN-D4": 20.06, "B2GP-PLYP-D3(BJ)": 19.1, "CCSD(T)": 19.04}, "agreement": "They agree on its sign, and span 1.12 eV (6% of ωB97M-V's).", "of_which_eV": {"zero-point": -0.08, "spin–orbit": 0.0}, "dissociation_energy_of_CoF4⁺_into_these_in_ωB97M-V_eV": 4.78}, {"dissociative attachment": "e⁻ + CoF4 → CoF3⁻ + F", "eV": {"ωB97M-V": -2.35, "PBE0-D3(BJ)": -1.92, "r²SCAN-D4": -0.6, "B2GP-PLYP-D3(BJ)": -2.23, "CCSD(T)": -2.05}, "agreement": "They agree on its sign, and span 1.75 eV (74% of ωB97M-V's).", "of_which_eV": {"zero-point": -0.12, "spin–orbit": -0.01}, "dissociation_energy_of_CoF4⁻_into_these_in_ωB97M-V_eV": 3.38}, {"dissociative attachment": "e⁻ + CoF4 → CoF3 + F⁻", "eV": {"ωB97M-V": -1.83, "PBE0-D3(BJ)": -1.51, "r²SCAN-D4": -0.75, "B2GP-PLYP-D3(BJ)": -1.62, "CCSD(T)": -1.63}, "agreement": "They agree on its sign, and span 1.08 eV (59% of ωB97M-V's).", "of_which_eV": {"zero-point": -0.08, "spin–orbit": 0.0}, "dissociation_energy_of_CoF4⁻_into_these_in_ωB97M-V_eV": 3.9}, {"ion pair": "e⁻ + CoF4 → CoF3⁺ + F⁻ + e⁻", "eV": {"ωB97M-V": 11.51, "PBE0-D3(BJ)": 11.53, "r²SCAN-D4": 11.66, "B2GP-PLYP-D3(BJ)": 11.47, "CCSD(T)": 11.69}, "agreement": "They agree on its sign, and span 0.22 eV (2% of ωB97M-V's).", "of_which_eV": {"zero-point": -0.08, "spin–orbit": 0.0}}]}], "notes": ["In ωB97M-V the lowest dissociative ionisation here is e⁻ + CoF4 → CoF3⁺ + F + 2 e⁻, at 14.84 eV. It's the lowest in the other methods too.", "In ωB97M-V the lowest dissociative attachment here is e⁻ + CoF4 → CoF3⁻ + F, at -2.35 eV. Another is lower in r²SCAN-D4."]}, "structures": [{"species": "CoF4", "spin": "sextet", "⟨S²⟩_in_ωB97M-V": 8.77, "spins_relaxed": ["doublet", "quartet", "sextet"], "starts_relaxed": {"by the learned potential": 54, "by DFT": 17}, "in_ωB97X-D3(BJ)": {"parts": [{"part": "Co", "count": 1, "Hirshfeld_charge_e": 0.72, "Hirshfeld_spin": 3.41}, {"part": "F", "count": 4, "distances_Å": {"Co–F": 1.717}, "Hirshfeld_charge_e": -0.18, "Hirshfeld_spin": 0.4}], "angles_degrees": {"F–Co–F": [109, 110]}, "zero_point_energy_eV": 0.24, "harmonic_wavenumbers_cm⁻¹": "180 182 209 210 214 681 734 734 735", "atoms_Å": "Co 0.000 0.000 0.000; F -0.334 1.321 -1.045; F -0.821 0.228 1.491; F 1.691 -0.087 0.287; F -0.534 -1.459 -0.731"}}, {"species": "CoF4⁺", "spin": "septet", "⟨S²⟩_in_ωB97M-V": 12.02, "spins_relaxed": ["singlet", "triplet", "quintet", "septet"], "electronic_energies_of_other_low_spins_over_this_one_eV": {"quintet": {"ωB97M-V": 0.1, "PBE0-D3(BJ)": 0.11, "r²SCAN-D4": 0.14, "B2GP-PLYP-D3(BJ)": -0.93, "note": "This is a mixture of spins (⟨S²⟩ is 7.02 in ωB97M-V), so the pure quintet's gap may differ much."}, "singlet": {"ωB97M-V": 0.17, "PBE0-D3(BJ)": 0.37, "r²SCAN-D4": -0.43, "B2GP-PLYP-D3(BJ)": -2.11}, "triplet": {"ωB97M-V": 0.35, "PBE0-D3(BJ)": 0.34, "r²SCAN-D4": 0.21, "B2GP-PLYP-D3(BJ)": 0.3, "note": "This is a mixture of spins (⟨S²⟩ is 3.04 in ωB97M-V), so the pure triplet's gap may differ much."}}, "starts_relaxed": {"by the learned potential": 80, "by DFT": 32}, "in_ωB97X-D3(BJ)": {"parts": [{"part": "Co", "count": 1, "Hirshfeld_charge_e": 0.86, "Hirshfeld_spin": 3.33}, {"part": "F", "count": 3, "distances_Å": {"Co–F": 1.681}, "Hirshfeld_charge_e": -0.04, "Hirshfeld_spin": 0.54}, {"part": "F", "count": 1, "distances_Å": {"Co–F": 2.12}, "Hirshfeld_charge_e": 0.24, "Hirshfeld_spin": 1.04}], "angles_degrees": {"F–Co–F": [93, 102, 117, 118]}, "zero_point_energy_eV": 0.196, "harmonic_wavenumbers_cm⁻¹": "83 89 140 166 172 250 705 774 783", "atoms_Å": "Co 0.000 0.000 0.000; F -0.596 1.221 -0.991; F -0.323 0.114 1.646; F 2.089 0.353 -0.079; F 0.161 -1.548 -0.658"}}, {"species": "CoF4⁻", "spin": "quintet", "⟨S²⟩_in_ωB97M-V": 6.01, "spins_relaxed": ["singlet", "triplet", "quintet", "septet"], "starts_relaxed": {"by the learned potential": 64, "by DFT": 18}, "in_ωB97X-D3(BJ)": {"parts": [{"part": "Co", "count": 1, "Hirshfeld_charge_e": 0.48, "Hirshfeld_spin": 3.22}, {"part": "F", "count": 4, "distances_Å": {"Co–F": 1.804}, "Hirshfeld_charge_e": -0.37, "Hirshfeld_spin": 0.2}], "angles_degrees": {"F–Co–F": [103, 112, 114]}, "zero_point_energy_eV": 0.193, "harmonic_wavenumbers_cm⁻¹": "44 170 178 178 209 556 568 582 635", "atoms_Å": "Co 0.000 0.000 0.000; F -0.382 1.318 -1.171; F -0.775 0.223 1.614; F 1.762 -0.056 0.384; F -0.604 -1.483 -0.831"}}], "notes_on_the_results": {"doubts": ["CCSD(T) is unsure, since its triples move it by 1.00 eV for e⁻ + CoF4 → CoF3⁻ + F (and over 0.6 eV for the adiabatic electron affinity, the vertical electron affinity, the anion's vertical detachment energy and 2 more thresholds).", "The double hybrid lies 1.04 eV outside the other functionals' range for the adiabatic ionisation energy. Either side may be wrong, as where one determinant describes a species badly.", "The methods disagree on the spin of CoF4⁺: the quintet is lower in B2GP-PLYP-D3(BJ), by up to 0.93 eV. The relaxed CoF4⁺ is taken as the septet in every method.", "The methods disagree on the spin of CoF4⁺: the singlet is lower in r²SCAN-D4 and B2GP-PLYP-D3(BJ), by up to 2.11 eV. The relaxed CoF4⁺ is taken as the septet in every method.", "The quartet of CoF3⁺ lies too close to its sextet to be sure of its spin.", "In B2GP-PLYP-D3(BJ), CoF3⁻ slid away from the electronic state that it started in.", "In B2GP-PLYP-D3(BJ) the adiabatic ionisation energy is above the vertical one, by up to 0.14 eV in electronic energy, which a method's own lowest structures and states couldn't give. These are single points on ωB97X-D3(BJ)'s, so at least one of the two values is poor there."]}, "run_times": ["search over shapes, conformers and spins, with the learned potential OrbMol-v2 (5 atoms): 19 s on 4 vCPUs (AMD EPYC).", "ωB97X-D3(BJ) relaxations of a neutral species, with its vibrations, and its single points in four functionals and with spin–orbit coupling, and its ions at that structure, its Hartree–Fock orbitals and its dipole in small fields, in PySCF, 3 runs (1 to 5 atoms): 14 to 1,203 s each on 4 vCPUs (AMD EPYC).", "CCSD(T) in a quadruple-zeta basis, in PySCF, 12 runs (4 to 5 atoms): 204 to 1,672 s each on 16 vCPUs (AMD EPYC).", "search over the ions' shapes, conformers and spins, with the learned potential OrbMol-v2, 2 runs (4 to 5 atoms): 26 to 72 s each on 4 vCPUs (AMD EPYC).", "ωB97X-D3(BJ) relaxations of a cation, with its vibrations, and its single points in four functionals and with spin–orbit coupling, in PySCF, 3 runs (1 to 5 atoms): 10 to 2,800 s each on 4 vCPUs (AMD EPYC).", "ωB97X-D3(BJ) relaxations of an anion, with its vibrations, and its single points in four functionals and with spin–orbit coupling, in PySCF, 3 runs (1 to 5 atoms): 13 to 1,115 s each on 4 vCPUs (AMD EPYC).", "CCSD(T) in a quadruple-zeta basis, in PySCF, 3 runs (1 atoms): 7 to 8 s each on 4 vCPUs (AMD EPYC)."]}